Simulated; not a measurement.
{"formula": "NbMoS3", "space_group": "P2_1/m", "property": "plasma frequency and Fermi velocity", "method": {"name": "r²SCAN", "program": "The DFT code and BoltzTraP2 26.3.1", "known_error": "In our tests on 28 metals, its plasma frequencies missed the measured ones by 13% in the median and were mostly too high, most of all in the magnets Fe and FeSn, at 1.7 and 2.6 times the measured."}, "notes": ["BoltzTraP2 interpolated the bands from 855 irreducible k-points. The sums over the Fermi surface are at 300 K, without spin–orbit coupling. The plasma frequency is Drude's, unscreened. All electrons are taken to have one mean free path λ, which isn't calculated. Correlations that make electrons heavier are left out."], "values": {"plasma_frequency_eV": 2.73, "rms_fermi_velocity_1e5_m_per_s": 4.22, "resistivity_times_mean_free_path_1e-16_ohm_m2": 30.1, "lowest_plasma_frequency_eV": 0.8, "highest_plasma_frequency_eV": 4.37, "resistivity_times_mean_free_path_along_best_axis_1e-16_ohm_m2": 12.0, "resistivity_times_mean_free_path_along_worst_axis_1e-16_ohm_m2": 288}, "structure": {"cell": {"a": 6.233, "b": 3.276, "c": 8.759, "beta": 103.82}, "sites": [["Nb", "2e", 0.1894, 0.25, 0.4923], ["Mo", "2e", 0.3875, 0.25, 0.879], ["S", "2e", 0.5315, 0.25, 0.3362], ["S", "2e", 0.7681, 0.25, 0.9843], ["S", "2e", 0.9954, 0.25, 0.7017]], "relaxed_in": "r²SCAN", "starting_structure": "a calculated one from the Alexandria database"}, "ground_state": {"method": "r²SCAN", "program": "dft", "energy_above_hull_meV_per_atom": 58, "magnetic_order": "none"}, "notes_on_the_results": {"notes": ["The plasma frequency is 4.37 eV along b, 1.61 at 14° from the normal to the ab plane and 0.80 at 14° from a, with a root mean square of 2.73. On their own k-mesh, these sums have 0.28 states per eV and atom at the Fermi level.", "The resistivity times λ is 12.0 × 10⁻¹⁶ Ω m² along b, 77.8 at 14° from the normal to the ab plane and 288 at 14° from a, with a harmonic mean of 30.1."]}, "run_times": {"this_property": ["r²SCAN single point with band energies, 5 runs (10 atoms, 280 k-points): from 14 s (bands at 126 k-points) to 27 s (bands at 855 k-points) on 16 vCPUs (Intel Xeon), summing to 92 s.", "BoltzTraP2, band interpolation and Boltzmann transport, 3 runs (10 atoms, 5 bands): from 3 s (126 irreducible k-points) to 7 s (855 irreducible k-points) on 4 vCPUs (AMD EPYC), summing to 13 s.", "Together these used 25 vCPU-minutes."]}}